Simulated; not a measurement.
{"formula": "LaRuRhAs2", "space_group": "I-4m2", "property": "relaxed structure and formation energy", "method": {"name": "r²SCAN", "program": "dft", "known_error": "On compounds other than oxides and halides in our tests, it missed measured formation enthalpies by 0.06 eV per atom and volumes by 1.6% on average. Its competing phases and elements may have used any of our builds. Put on one zero, their energies agreed within 0.13 meV per atom in nine of ten, but about one magnetic run in fifty ended in another state."}, "notes": ["A learned potential took the relaxation's first steps, and DFT finished it. No distortion of lower symmetry was looked for, except any that an order of spins or orbitals brings, so the crystal may be unstable against one.", "The hull is built from a list of measured and predicted phases of these elements, in the same method. Most of those were relaxed by a learned potential and then loosely by DFT, which in a few left the potential's cell as it was.", "In our tests the cohesive energies of 22 transition metals missed by 0.4 eV per atom on average, and a compound carries its elements' errors in proportion.", "The states at the Fermi level are averaged over about 0.1 eV.", "Our list of phases has no other structure of this formula, so none was compared."], "values": {"formation_energy_eV_per_atom": -0.94, "energy_above_hull_meV_per_atom": 32, "cohesive_energy_eV_per_atom": 5.22, "band_gap_eV": 0.0, "states_at_fermi_level_per_eV_per_atom": 0.42, "unenhanced_sommerfeld_coefficient_mJ_per_K2_per_mol_of_atoms": 0.99, "density_g_per_cm3": 8.47, "volume_Å3_per_atom": 19.32, "magnetic_order": "none", "dimensions_of_bonding": 3, "is_polar": false, "nearest_neighbours_Å": {"Rh–As": 2.43, "Ru–As": 2.43, "La–As": 3.29}, "neighbours": {"La": "8 As at 3.29 Å, 4 Ru at 3.55 Å and 4 Rh at 3.55 Å [distorted LaAs₈ cube]", "Ru": "4 As at 2.43 Å, 4 Rh at 2.88 Å and 4 La at 3.55 Å [RuAs₄ tetrahedron, angles 107 to 114°]", "Rh": "4 As at 2.43 Å, 4 Ru at 2.88 Å and 4 La at 3.55 Å [RhAs₄ tetrahedron, angles 107 to 114°]", "As": "2 Ru at 2.43 Å, 2 Rh at 2.43 Å and 4 La at 3.29 Å"}, "lowest_mixture_of_other_formulas": [{"formula": "La2RuRh3As4", "space_group": "P-4m2", "share_of_atoms": 0.667, "formation_energy_eV_per_atom": -1.023, "structure_is_from": "Alexandria"}, {"formula": "LaAs", "space_group": "Fm-3m", "share_of_atoms": 0.133, "formation_energy_eV_per_atom": -1.838, "structure_is_from": "the Materials Project"}, {"formula": "RuAs2", "space_group": "Pnnm", "share_of_atoms": 0.1, "formation_energy_eV_per_atom": -0.451, "structure_is_from": "the Materials Project"}, {"formula": "Ru", "share_of_atoms": 0.1}], "energy_above_that_mixture_meV_per_atom": 32}, "structure": {"cell": {"a": 4.075, "c": 11.638}, "sites": [["La", "2a", 0, 0, 0], ["Ru", "2c", 0, 0.5, 0.25], ["Rh", "2d", 0, 0.5, 0.75], ["As", "4e", 0, 0, 0.3638]], "relaxed_in": "r²SCAN", "before_relaxation": {"source": "a calculated one from the Alexandria database", "space_group": "I-4m2", "cell": {"a": 4.117, "c": 11.463}, "sites": [["La", "2a", 0, 0, 0], ["Ru", "2c", 0, 0.5, 0.25], ["Rh", "2d", 0, 0.5, 0.75], ["As", "4e", 0, 0, 0.3671]]}}, "notes_on_the_results": {"notes": ["Through its 8 As, La shares faces with 4 La, edges with 4 La, 4 Ru and 4 Rh, and corners with 8 Ru and 8 Rh. Through its 4 As, Ru shares edges with 4 La and 4 Rh, and corners with 8 La and 4 Ru (Ru–As–Ru 114°). Through its 4 As, Rh shares edges with 4 La and 4 Ru, and corners with 8 La and 4 Rh (Rh–As–Rh 114°).", "The formation energy is relative to double hcp La, hcp Ru, fcc Rh and black As (not its usual form).", "No lower state came from starting with parallel or opposed spins."]}, "run_times": {"relaxation_and_ground_state": ["The learned potential PET-MAD, first guess at the structure, which DFT may not use (5 atoms): 11 s on 4 vCPUs (Intel Xeon).", "r²SCAN single point, 10 runs: from 8 s (5 atoms, 400 k-points, light settings) to 28 s (10 atoms, 200 k-points, spin-polarised, light settings) on 4 vCPUs (AMD EPYC), summing to 2.3 min.", "r²SCAN single point (10 atoms, 288 k-points, spin-polarised, light settings): 18 s on 16 vCPUs (AMD EPYC).", "r²SCAN relaxation (5 atoms, 400 k-points, 6 steps): 18 s on 4 vCPUs (AMD EPYC).", "r²SCAN single point with band energies (5 atoms, 512 k-points, bands at 187 k-points): 22 s on 4 vCPUs (AMD EPYC).", "Together these used 17 vCPU-minutes."]}}